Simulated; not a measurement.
{"material": "amorphous SiO₂/largely crystalline HfO₂ with an oxide layer of 50% Mg and 50% W, at 3.6×10¹⁴ cations/cm²", "family": "thinner and thicker dipole layers between amorphous silica and largely crystalline hafnia", "design": {"dopant": "Mg", "codopant": "W", "share": 50, "cations": 4}, "added_cations_1e14_per_cm2": {"Mg": 1.81, "W": 1.81}, "method": "Learned potentials made this structure. NEP89 quenched the two films, and PET-MAD relaxed them, and then, with every mass set to 25 u, melted the middle of the stack at 5000 K, held it at 3200 K for 4.5 ps, cooled it to 1400 K in 9 ps and then to 100 K, and relaxed it. r²SCAN at 500 eV (PAW, Γ point, dipole correction) then relaxed it for up to 12 steps, towards 0.12 eV/Å. Atoms tagged 0 stayed where the potentials put them, and those tagged 2 moved as one body. The undoped stacks' and crystalline oxides' values were calculated beforehand in the DFT code, with the same PAW files. A threshold shift is the vacuum step of a blank, which is the same stack with a layer of HfO₂, less this stack's. The blank's layer has as many cations as this one. What HSE06 adds to the blank is taken from a blank with eight. No cell was tested for whether bonds still join the silica to the hafnia.", "check_against_measurements": "At this dose the method failed its check. With La, Al and Y, mean shifts from the blank were 0.165 V off, where predicting no shift gives 0.166, though the three came out in the measured order. From the stack with no layer, which wasn't the check's zero, they were 0.05 V off. The measured values were interpolated or scaled from other doses, and the other elements and quantities are unchecked at this one. Measured with Mg alone, in other stacks: −0.2 V (Ritzenthaler et al., ICICDT 2015) and −0.5 V (Sato et al., VLSI Symposium 2008), both at unknown doses. No measured shift was compared for W.", "limits": "There is no silicon channel, gate metal or fixed charge, and the layer was put at the interface by hand. The potentials have no explicit long-range electrostatics. PET-MAD's energies favour large dipoles more than r²SCAN's do, so it probably exaggerates differences between layers. The slab's free faces can set its gap. The melt's height is fixed by an assumed volume for each oxide, which the added thickness mostly repeats.", "note": "This is one small glass. Its step scatters from glass to glass by 0.6 to 1.2 V, depending on the layer, so only the mean of many is a prediction. A state's shares are as the DFT code divides it among the atoms, and another division would give other shares.", "zero_of_the_shifts": "The blank only adds HfO₂ to HfO₂, which should shift nothing, yet its vacuum step lies 0.21 ± 0.05 V from that of the stack with no layer, for an unknown cause. So the zero of these shifts is unsure by about that much, and those from the blank were mostly more negative than the measured ones.", "threshold_shift_of_all_cells_V": {"mean": -0.209, "standard_error": 0.069, "cells": 128, "mean_from_the_stack_with_no_layer": 0.004}, "r2SCAN": {"vacuum_step_hafnia_less_silica_eV": -0.914, "slab_gap_eV": 3.72, "highest_filled_state_shares": {"O": 0.94, "Si": 0.0, "Hf": 0.05, "W": 0.0, "Mg": 0.0}, "lowest_empty_state_shares": {"O": 0.41, "Si": 0.01, "Hf": 0.1, "W": 0.47, "Mg": 0.01}, "threshold_shift_V": -0.146, "largest_force_left_eV_per_angstrom": 0.333, "dopants": {"Mg": {"effective_coordination_number": 4.08, "oxygen_bond_angstrom": 2.015, "share_of_its_oxygens_on_Si": 0.43, "share_of_its_oxygens_on_Hf": 0.43}, "W": {"effective_coordination_number": 3.89, "oxygen_bond_angstrom": 1.778, "share_of_its_oxygens_on_Si": 0.12, "share_of_its_oxygens_on_Hf": 0.62}}, "Si_O_Si_bridges": 45, "oxygens_on_one_Si": 6, "O_O_bonds": 0}, "structure_from_the_learned_potentials": {"cell_angstrom": [10.5, 10.5, 28.0], "elements": "O O Si O O O O Si Si O O Si O O O Si O O Si Si Si O O Si O O O Si O O Si Si O O O O O Si Si O O O Si Si O O Si O O Si O O O O O O O O O Si O Si Si O O O O Si Si O O Si Hf O O O Hf Hf O O O Hf O Hf O Hf Hf O O Hf Hf O O O O Hf O O O O Hf Hf O Hf Hf O O O O O O O O O Hf Hf Hf Hf O O O O O Hf O O Hf O O O O Hf O O O Hf Hf O O O Hf O O O O O W W O Mg O O O O Mg O", "tags": "100010111010110001101101111100110011101101010001000101011110010100001000112212121111212222222122211212122112112211121222122111111112122211221221111111111111", "positions_angstrom": [[7.993, 2.546, 12.596], [0.514, 7.755, 8.025], [7.578, 5.099, 6.064], [5.448, 2.96, 7.418], [9.951, 9.663, 10.762], [6.96, 9.418, 5.847], [8.84, 5.934, 12.264], [8.757, 2.73, 11.169], [2.833, 0.397, 9.554], [1.35, 4.02, 5.48], [1.653, 2.814, 13.998], [0.034, 3.964, 6.464], [1.371, 1.032, 9.863], [2.357, 8.057, 11.519], [3.249, 5.728, 5.71], [6.077, 6.374, 8.318], [7.47, 6.648, 5.49], [9.896, 6.271, 9.8], [10.345, 0.594, 10.054], [3.808, 7.034, 6.474], [4.961, 3.032, 10.999], [9.845, 1.555, 11.227], [5.039, 7.69, 5.645], [7.782, 7.046, 12.735], [1.024, 5.79, 11.826], [9.842, 1.458, 14.393], [5.621, 1.665, 10.499], [5.414, 5.768, 11.354], [6.71, 7.757, 7.751], [0.316, 5.029, 7.656], [6.899, 1.123, 9.647], [3.0, 9.416, 12.2], [4.504, 6.445, 7.848], [2.979, 3.756, 7.551], [7.832, 2.474, 9.84], [3.532, 10.278, 10.877], [9.679, 4.005, 10.952], [4.164, 3.02, 8.375], [10.005, 5.542, 11.243], [7.826, 7.429, 14.256], [4.05, 3.232, 5.227], [1.988, 6.204, 9.487], [5.555, 2.891, 5.812], [8.348, 1.497, 13.812], [9.461, 0.794, 8.658], [3.743, 1.508, 8.784], [9.966, 0.881, 7.128], [7.451, 10.454, 10.579], [0.534, 10.145, 6.816], [2.902, 4.169, 5.96], [2.411, 9.718, 8.555], [6.061, 6.223, 9.93], [6.595, 4.036, 5.3], [6.16, 6.608, 12.545], [0.008, 2.388, 6.852], [8.534, 10.426, 13.026], [7.957, 8.221, 11.65], [3.797, 5.932, 11.437], [1.781, 10.341, 12.792], [0.559, 6.25, 8.666], [9.084, 4.483, 5.898], [8.482, 9.702, 11.526], [1.488, 8.949, 7.47], [4.398, 3.844, 9.714], [8.576, 0.774, 6.318], [6.12, 1.372, 5.637], [6.996, 5.216, 7.599], [7.029, 0.372, 6.573], [2.312, 6.512, 11.068], [2.605, 8.134, 6.584], [6.599, 0.377, 8.197], [6.583, 7.89, 6.126], [0.221, 10.226, 13.94], [2.859, 8.996, 19.114], [6.478, 5.523, 22.765], [1.559, 0.275, 20.959], [4.102, 3.881, 18.583], [2.67, 9.022, 21.241], [1.0, 9.802, 15.632], [9.336, 3.773, 20.76], [5.815, 4.208, 11.703], [3.514, 5.658, 15.728], [5.408, 5.69, 18.603], [9.621, 3.798, 18.656], [4.036, 2.025, 22.729], [1.738, 8.911, 17.222], [0.084, 0.271, 22.346], [4.089, 0.275, 20.765], [9.284, 2.024, 22.72], [2.673, 2.024, 21.25], [7.92, 5.522, 21.237], [9.283, 5.527, 22.716], [6.479, 9.018, 22.765], [3.4, 2.006, 19.015], [1.227, 2.023, 22.773], [5.334, 0.269, 22.35], [4.086, 3.772, 20.766], [0.035, 5.544, 18.534], [0.195, 9.14, 18.509], [6.805, 3.77, 20.958], [4.103, 7.21, 18.731], [5.333, 7.27, 22.343], [5.476, 6.115, 15.872], [5.334, 3.771, 22.351], [7.922, 2.022, 21.243], [0.13, 2.061, 18.443], [2.964, 5.518, 19.209], [1.556, 3.773, 20.96], [5.394, 8.79, 18.585], [5.862, 9.138, 15.717], [9.334, 7.271, 20.754], [6.806, 0.271, 20.956], [7.829, 7.278, 17.231], [8.073, 5.507, 19.097], [7.249, 2.043, 17.014], [0.081, 3.772, 22.348], [6.941, 9.232, 17.358], [2.67, 5.524, 21.243], [1.226, 5.525, 22.767], [9.338, 0.276, 20.758], [0.091, 7.442, 16.633], [4.084, 7.27, 20.759], [6.479, 2.019, 22.769], [4.192, 0.153, 18.587], [8.111, 2.024, 19.049], [8.406, 0.221, 17.057], [9.579, 0.387, 18.688], [10.338, 8.181, 13.69], [5.902, 0.66, 17.692], [5.827, 3.468, 17.478], [4.044, 9.121, 13.393], [0.081, 7.272, 22.34], [8.195, 9.057, 19.139], [1.553, 7.273, 20.948], [4.036, 9.02, 22.715], [7.92, 9.021, 21.235], [6.905, 5.377, 17.326], [3.139, 4.206, 16.882], [6.804, 7.272, 20.948], [1.228, 9.019, 22.765], [9.432, 7.224, 18.565], [9.285, 9.023, 22.711], [4.034, 5.525, 22.721], [8.349, 3.855, 17.038], [3.274, 10.22, 16.882], [7.281, 1.716, 14.996], [0.141, 6.848, 14.906], [3.33, 2.808, 13.733], [3.024, 7.302, 16.98], [5.954, 7.592, 14.597], [9.727, 5.415, 14.822], [1.865, 6.37, 14.702], [3.97, 4.433, 14.151], [3.7, 2.583, 11.928], [4.287, 10.129, 15.111], [4.083, 1.526, 14.676]]}, "structure_after_r2SCAN": {"cell_angstrom": [10.5, 10.5, 28.0], "elements": "O O Si O O O O Si Si O O Si O O O Si O O Si Si Si O O Si O O O Si O O Si Si O O O O O Si Si O O O Si Si O O Si O O Si O O O O O O O O O Si O Si Si O O O O Si Si O O Si Hf O O O Hf Hf O O O Hf O Hf O Hf Hf O O Hf Hf O O O O Hf O O O O Hf Hf O Hf Hf O O O O O O O O O Hf Hf Hf Hf O O O O O Hf O O Hf O O O O Hf O O O Hf Hf O O O Hf O O O O O W W O Mg O O O O Mg O", "tags": "100010111010110001101101111100110011101101010001000101011110010100001000112212121111212222222122211212122112112211121222122111111112122211221221111111111111", "positions_angstrom": [[7.906, 2.632, 12.519], [0.514, 7.755, 8.025], [7.578, 5.099, 6.064], [5.448, 2.96, 7.418], [9.917, 9.708, 10.826], [6.96, 9.418, 5.847], [8.704, 5.99, 12.136], [8.728, 2.774, 11.132], [2.841, 0.387, 9.559], [1.35, 4.02, 5.48], [1.294, 2.136, 13.598], [0.034, 3.964, 6.464], [1.373, 1.004, 9.905], [2.341, 8.058, 11.446], [3.249, 5.728, 5.71], [6.077, 6.374, 8.318], [7.47, 6.648, 5.49], [9.866, 6.296, 9.76], [10.328, 0.605, 10.068], [3.808, 7.034, 6.474], [4.917, 3.034, 11.008], [9.834, 1.605, 11.222], [5.039, 7.69, 5.645], [7.677, 7.082, 12.695], [0.953, 5.835, 11.801], [9.541, 1.62, 14.504], [5.626, 1.694, 10.515], [5.342, 5.761, 11.337], [6.71, 7.757, 7.751], [0.316, 5.029, 7.656], [6.888, 1.156, 9.632], [3.038, 9.368, 12.148], [4.504, 6.445, 7.848], [2.979, 3.756, 7.551], [7.832, 2.505, 9.781], [3.587, 10.243, 10.839], [9.67, 4.036, 10.929], [4.164, 3.02, 8.375], [9.939, 5.584, 11.21], [7.701, 7.439, 14.226], [4.05, 3.232, 5.227], [1.98, 6.173, 9.472], [5.555, 2.891, 5.812], [8.12, 1.602, 13.788], [9.461, 0.794, 8.658], [3.743, 1.508, 8.784], [9.966, 0.881, 7.128], [7.46, 10.495, 10.542], [0.534, 10.145, 6.816], [2.902, 4.169, 5.96], [2.411, 9.718, 8.555], [6.037, 6.182, 9.924], [6.595, 4.036, 5.3], [6.06, 6.651, 12.494], [0.008, 2.388, 6.852], [8.413, 10.569, 12.997], [7.812, 8.303, 11.66], [3.729, 5.908, 11.433], [1.888, 10.298, 12.788], [0.559, 6.25, 8.666], [9.084, 4.483, 5.898], [8.426, 9.748, 11.556], [1.488, 8.949, 7.47], [4.402, 3.852, 9.706], [8.576, 0.774, 6.318], [6.12, 1.372, 5.637], [6.996, 5.216, 7.599], [7.029, 0.372, 6.573], [2.262, 6.51, 11.051], [2.605, 8.134, 6.584], [6.599, 0.377, 8.197], [6.583, 7.89, 6.126], [0.183, 10.606, 13.788], [2.554, 9.157, 18.96], [6.187, 5.687, 22.616], [1.268, 0.439, 20.81], [3.796, 4.061, 18.417], [2.379, 9.186, 21.092], [0.758, 9.933, 15.468], [9.045, 3.938, 20.612], [5.711, 4.215, 11.764], [3.223, 5.852, 15.524], [5.114, 5.875, 18.391], [9.305, 3.966, 18.503], [3.745, 2.189, 22.581], [1.473, 9.046, 17.088], [-0.207, 0.436, 22.198], [3.798, 0.44, 20.616], [8.994, 2.189, 22.572], [2.382, 2.189, 21.101], [7.629, 5.686, 21.088], [8.992, 5.692, 22.568], [6.189, 9.182, 22.617], [3.105, 2.177, 18.849], [0.936, 2.187, 22.624], [5.044, 0.434, 22.201], [3.796, 3.936, 20.617], [-0.267, 5.704, 18.39], [-0.085, 9.335, 18.344], [6.515, 3.935, 20.81], [3.823, 7.375, 18.596], [5.042, 7.434, 22.195], [5.177, 6.187, 15.58], [5.043, 3.935, 22.202], [7.631, 2.186, 21.094], [-0.167, 2.238, 18.302], [2.681, 5.692, 19.068], [1.266, 3.937, 20.811], [5.098, 8.973, 18.468], [5.673, 9.227, 15.597], [9.043, 7.436, 20.605], [6.515, 0.436, 20.807], [7.529, 7.424, 17.1], [7.767, 5.641, 18.933], [6.946, 2.199, 16.878], [-0.21, 3.937, 22.2], [6.662, 9.394, 17.269], [2.379, 5.689, 21.095], [0.935, 5.69, 22.618], [9.047, 0.441, 20.61], [-0.187, 7.615, 16.476], [3.793, 7.434, 20.611], [6.188, 2.183, 22.621], [3.895, 0.318, 18.44], [7.813, 2.205, 18.897], [8.104, 0.393, 16.942], [9.303, 0.561, 18.546], [10.128, 8.551, 13.459], [5.597, 0.824, 17.547], [5.529, 3.63, 17.332], [4.125, 9.033, 13.306], [-0.21, 7.436, 22.192], [7.924, 9.208, 18.997], [1.262, 7.437, 20.8], [3.745, 9.185, 22.567], [7.629, 9.186, 21.087], [6.614, 5.526, 17.141], [2.843, 4.451, 16.736], [6.513, 7.436, 20.799], [0.937, 9.184, 22.617], [9.14, 7.373, 18.407], [8.994, 9.188, 22.562], [3.744, 5.69, 22.572], [8.051, 4.014, 16.854], [3.016, 10.345, 16.718], [6.936, 1.821, 14.853], [-0.012, 7.237, 14.684], [2.947, 2.659, 13.569], [2.769, 7.441, 16.85], [5.735, 7.762, 14.37], [9.864, 5.674, 14.456], [1.767, 6.965, 14.506], [3.115, 4.377, 14.027], [3.606, 2.547, 11.848], [4.1, 10.183, 15.007], [3.91, 1.621, 14.601]]}, "run_times": ["melt and quench of 2 cells with the learned potential PET-MAD, 64 runs (156 atoms): 2,168 to 6,032 s each on 4 vCPUs (AMD EPYC, Intel Xeon).", "r²SCAN relaxation, 128 runs (156 atoms): 76 to 901 s each on 16 vCPUs (AMD EPYC, Intel Xeon).", "HSE06 single point, 4 runs (156 atoms): 387 to 695 s each on 16 vCPUs (AMD EPYC)."]}